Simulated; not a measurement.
{"formula": "KCuPaSe4", "space_group": "P2_1/m", "property": "relaxed structure and formation energy", "method": {"name": "r²SCAN+rVV10", "program": "dft", "known_error": "On compounds of Pa to Cm in our tests, with or without rVV10, it missed over 50 measured formation enthalpies by 0.07 to 0.08 eV per atom and 147 volumes by 2.2% on average. Its competing phases and elements may have used any of our builds. Put on one zero, their energies agreed within 0.13 meV per atom in nine of ten, but about one magnetic run in fifty ended in another state."}, "notes": ["A learned potential took the relaxation's first steps, and DFT finished it. No distortion of lower symmetry was looked for, except any that an order of spins or orbitals brings, so the crystal may be unstable against one.", "The values with spin–orbit coupling rest on a further run, with no atom moved. All the others leave it out. With Pa to Cm we haven't tested the coupling's effect on the formation energy against measurement, and it can differ much between functionals and between programs.", "The hull is built from a list of measured and predicted phases of these elements, in the same method. Most of those were relaxed by a learned potential and then loosely by DFT, which in a few left the potential's cell as it was.", "In our tests the cohesive energies of 22 transition metals missed by 0.4 eV per atom on average, and a compound carries its elements' errors in proportion.", "In our tests the cohesive energies of Th to Cm missed by up to 1 eV per atom.", "The states at the Fermi level are averaged over about 0.1 eV.", "A label such as Se1 counts that element's sites, in the structure's order.", "The formation energy is relative to bcc K, fcc Cu, tetragonal Pa and trigonal Se.", "Our list of phases has no other structure of this formula, so none was compared.", "Few compounds of Pa have been made, so a missing competing phase is likelier than usual.", "Protactinium has no stable isotope, so this crystal is radioactive."], "values": {"formation_energy_eV_per_atom": -1.206, "energy_above_hull_meV_per_atom": 0, "cohesive_energy_eV_per_atom": 4.45, "band_gap_eV": 0.0, "states_at_fermi_level_per_eV_per_atom": 0.12, "unenhanced_sommerfeld_coefficient_mJ_per_K2_per_mol_of_atoms": 0.29, "density_g_per_cm3": 6.2, "volume_Å3_per_atom": 24.85, "magnetic_order": "none", "formation_energy_with_spin_orbit_eV_per_atom": -1.215, "band_gap_with_spin_orbit_eV": 0.0, "states_at_fermi_level_with_spin_orbit_per_eV_per_atom": 0.13, "dimensions_of_bonding": 3, "is_polar": false, "nearest_neighbours_Å": {"Cu–Se": 2.34, "Pa–Se": 2.71, "K–Se": 3.25}, "neighbours": {"K": "8 Se at 3.25 to 3.51 Å", "Cu": "4 Se (1 at 2.34, 1 at 2.36 and 2 at 2.39 Å) and 1 Pa at 3.12 Å [CuSe₄, with angles of 80, 105, 118 and 121°]", "Pa": "8 Se at 2.71 to 3.11 Å and 1 Cu at 3.12 Å", "Se1": "1 Cu at 2.36 Å, 3 Pa (1 at 2.83 and 2 at 3.11 Å) and 1 K at 3.30 Å", "Se2": "1 Cu at 2.34 Å, 1 Pa at 2.71 Å and 3 K (2 at 3.25 and 1 at 3.29 Å)", "Se3": "1 Cu at 2.39 Å, 1 Se at 2.78 Å, 2 Pa at 2.92 and 2.98 Å and 2 K at 3.38 and 3.51 Å"}, "shortest_distances_of_other_pairs_Å": {"K–Cu": 3.8}, "lowest_mixture_of_other_formulas": [{"formula": "PaSe3", "space_group": "P2_1/m", "share_of_atoms": 0.408, "formation_energy_eV_per_atom": -1.356, "structure_is_by_analogy": true}, {"formula": "KCu2Se2", "space_group": "I4/mmm", "share_of_atoms": 0.306, "formation_energy_eV_per_atom": -0.643, "structure_is_from": "the Materials Project"}, {"formula": "K3PaSe4", "space_group": "P2/c", "share_of_atoms": 0.163, "formation_energy_eV_per_atom": -1.612, "structure_is_by_analogy": true}, {"formula": "KCuPaSe3", "space_group": "Cmcm", "share_of_atoms": 0.122, "formation_energy_eV_per_atom": -1.357, "structure_is_by_analogy": true}], "energy_above_that_mixture_meV_per_atom": -27}, "structure": {"cell": {"a": 6.924, "b": 5.837, "c": 9.076, "beta": 108.48}, "sites": [["K", "2e", 0.2608, 0.25, 0.4469], ["Cu", "2e", 0.7541, 0.25, 0.8239], ["Pa", "2e", 0.2294, 0.25, 0.9378], ["Se", "2e", 0.9324, 0.25, 0.0925], ["Se", "2e", 0.9455, 0.25, 0.6522], ["Se", "4f", 0.4789, 0.5119, 0.7914]], "relaxed_in": "r²SCAN+rVV10", "before_relaxation": {"source": "a calculated one from the Alexandria database", "space_group": "P2_1/m", "cell": {"a": 7.05, "b": 5.817, "c": 9.432, "beta": 107.63}, "sites": [["K", "2e", 0.249, 0.25, 0.4476], ["Cu", "2e", 0.7604, 0.25, 0.8289], ["Pa", "2e", 0.2294, 0.25, 0.9417], ["Se", "2e", 0.9298, 0.25, 0.089], ["Se", "2e", 0.9571, 0.25, 0.665], ["Se", "4f", 0.4818, 0.5102, 0.7986]]}}, "notes_on_the_results": {"notes": ["Through its 4 Se, Cu shares edges with 4 Pa. Through its 8 Se, Pa shares edges with 4 Cu and 4 Pa, and corners with 2 Pa. That count leaves out K.", "No lower state came from starting with parallel spins. The first, coarse run had moments, which died in the relaxation.", "Its electrons could fill whole bands, but these overlap the next by at least 1.33 eV."]}, "run_times": {"relaxation_and_ground_state": ["The learned potential PET-MAD, first guess at the structure, which DFT may not use (14 atoms): 11 s on 4 vCPUs (AMD EPYC).", "r²SCAN+rVV10 single point (14 atoms, 24 k-points, spin-polarised): 26 s on 4 vCPUs (AMD EPYC).", "r²SCAN+rVV10 single point, 4 runs (14 atoms): from 7 s (100 k-points, light settings) to 26 s (270 k-points) on 16 vCPUs (Intel Xeon), summing to 64 s.", "r²SCAN+rVV10 relaxation, 2 runs (14 atoms, 120 k-points, spin-polarised, 7 steps): 57 to 59 s each on 16 vCPUs (Intel Xeon).", "r²SCAN+rVV10 single point with band energies (14 atoms, 144 k-points, bands at 176 k-points): 28 s on 16 vCPUs (Intel Xeon).", "r²SCAN+rVV10 single point with density of states (14 atoms, 75 k-points, 600-point k-mesh for the density of states): 16 s on 16 vCPUs (Intel Xeon).", "r²SCAN+rVV10+SOC single point with density of states (14 atoms, 75 k-points, 600-point k-mesh for the density of states): 81 s on 16 vCPUs (Intel Xeon).", "Together these used 84 vCPU-minutes."]}}